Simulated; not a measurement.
{"formula": "MgTiO3", "space_group": "R-3", "property": "Seebeck coefficient against doping and temperature", "of": {"carriers": "electrons"}, "method": {"name": "Boltzmann equation at a constant relaxation time, on HSE06's bands with spin–orbit coupling, as our own script fitted them to its levels and r²SCAN's", "program": "The DFT code and BoltzTraP2 26.3.1", "known_error": "In our only tests with gaps over 1 eV in r²SCAN, on three oxides and TiCoSb, whose gaps reach 2.2 eV, it fell short of all 14 measured coefficients, typically by a third."}, "notes": ["BoltzTraP2 interpolated the bands from 335 k-points that symmetry leaves distinct, and misses further points near the edges by about 1 meV.", "Each mass is that of one parabolic band with as many electrons and the same conductivity or Seebeck coefficient.", "The values without an axis are for grains of all orientations side by side.", "While one sign of carrier conducts, the coefficient depends on how the relaxation time changes with energy, and not on its length. The second set of values has scattering in proportion to the density of states, which in doped crystals missed measurements by more, nearly always falling short, and sometimes had the wrong sign.", "Doping only moves the Fermi level in the static crystal's bands, which is crude at 10²¹ per cm³. Phonon drag and polarons are left out, and whether the crystal can be so doped or so heated isn't calculated.", "The remaining notes are on the crystal's structure and ground state.", "In a wide-gap oxide of Ti, V, Nb, Ta, Mo or W, the gap in r²SCAN is typically 0 to 15% below the measured edge of absorption, by our tests."], "caution": "Some of these results are doubtful; see the notes after them.", "structure": {"cell": {"a": 5.054, "c": 13.879}, "sites": [["Mg", "6c", 0, 0, 0.1454], ["Ti", "6c", 0, 0, 0.356], ["O", "18f", 0.0177, 0.3717, 0.92]], "relaxed_in": "r²SCAN", "starting_structure": "a measured one from the Crystallography Open Database"}, "values": {"net_doping_per_cm3": [1e+18, 1e+19, 1e+20, 1e+21], "seebeck_coefficient_microvolt_per_K": {"300 K": [-818, -620, -422, -224], "600 K": [-870, -671, -473, -274], "900 K": [-894, -696, -497, -298]}, "seebeck_coefficient_with_scattering_by_density_of_states_microvolt_per_K": {"300 K": [-803, -605, -408, -219], "600 K": [-873, -674, -476, -279], "900 K": [-901, -702, -504, -305]}, "seebeck_coefficient_by_axis_microvolt_per_K": {"a": {"300 K": [-819, -621, -423, -225], "600 K": [-869, -671, -472, -273], "900 K": [-893, -695, -496, -297]}, "c": {"300 K": [-810, -612, -414, -217], "600 K": [-873, -674, -476, -278], "900 K": [-899, -701, -502, -304]}}, "conductivity_over_relaxation_time_1e18_per_ohm_m_s": {"300 K": [0.0062, 0.062, 0.62, 6.0], "600 K": [0.005, 0.05, 0.5, 4.9], "900 K": [0.0043, 0.043, 0.43, 4.2]}, "conductivity_over_relaxation_time_by_axis_1e18_per_ohm_m_s": {"a": {"300 K": [0.0081, 0.081, 0.8, 7.7], "600 K": [0.0065, 0.065, 0.65, 6.3], "900 K": [0.0056, 0.056, 0.56, 5.5]}, "c": {"300 K": [0.0026, 0.026, 0.26, 2.5], "600 K": [0.0021, 0.021, 0.21, 2.0], "900 K": [0.0018, 0.018, 0.18, 1.8]}}, "fermi_level_above_the_conduction_band_bottom_eV": {"300 K": [-0.19, -0.13, -0.07, -0.01], "600 K": [-0.43, -0.31, -0.19, -0.07], "900 K": [-0.68, -0.5, -0.32, -0.14]}, "conductivity_mass_in_electron_masses": {"300 K": [4.5, 4.5, 4.5, 4.7], "600 K": [5.6, 5.6, 5.6, 5.8], "900 K": [6.5, 6.5, 6.5, 6.6]}, "seebeck_mass_in_electron_masses": {"300 K": [12, 12, 12, 12], "600 K": [9.2, 9.2, 9.2, 8.9], "900 K": [7.4, 7.4, 7.4, 7.2]}, "highest_power_factor_over_relaxation_time_1e10_W_per_m_K2_s": {"300 K": 30, "600 K": 37, "900 K": 38}, "doping_at_that_power_factor_per_cm3": {"300 K": 1e+21, "600 K": 1e+21, "900 K": 1e+21}, "seebeck_coefficient_at_that_power_factor_microvolt_per_K": {"300 K": -224, "600 K": -274, "900 K": -298}, "gap_of_these_bands_eV": 5.29}, "ground_state": {"method": "r²SCAN", "program": "dft", "energy_above_hull_meV_per_atom": 0, "magnetic_order": "none"}, "notes_on_the_results": {"notes": ["The bands are r²SCAN's, corrected by a fit to HSE06's own levels at 50 k-points. Near the edges the fit misses a point that is left out of it by about 2 meV, on average.", "The bands have a gap of 5.30 eV, against a gap of 4.06 eV in r²SCAN with spin–orbit coupling.", "Within 0.3 eV of their bottom, the conduction bands have minima at a point near k = (0.18, 0.33, 0.49) (6 valleys) and at a point near k = (0.56, −0.14, 0.42) (6 valleys, 0.09 eV higher). Here k is in the reciprocal axes of the conventional cell. Valleys with a barrier of under 15 meV between them count as one.", "The highest power factor is sought among the dopings of 10¹⁷ to 10²¹ per cm³ that give the coefficient the carriers' own sign, and leave the Fermi level within 0.5 eV of the gap. At 300, 600 and 900 K it is still rising at one of those limits."]}, "run_times": {"this_property": ["r²SCAN+SOC single point with band energies, 5 runs (10 atoms, 98 k-points): from 5 s (bands at 10 k-points) to 62 s (bands at 150 k-points) on 16 vCPUs, summing to 2.3 min.", "Gaussian-process model of a hybrid's correction to the bands, 3 runs: 2 to 4 s each on 4 vCPUs (AMD EPYC), summing to 10 s.", "HSE06+SOC single point with band energies, 2 runs (10 atoms, 50 k-points, light settings): 3.6 min (bands at 22 k-points) and 5.3 min (bands at 18 k-points) on 16 vCPUs (AMD EPYC).", "BoltzTraP2, band interpolation and Boltzmann transport (10 atoms, 13 bands, 335 irreducible k-points): 11 s on 4 vCPUs (AMD EPYC).", "BoltzTraP2, band interpolation and search for valleys (10 atoms, 13 bands, 335 irreducible k-points): 3 s on 4 vCPUs (AMD EPYC).", "Together these used 3.0 vCPU-hours."]}}